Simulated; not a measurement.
{"material": "amorphous AlN", "defect": "Te in place of Al", "method": "These results are calculated by density functional theory, in the hybrid HSE06 unless a key names another functional. The film is modelled by 6 periodic cells, with no surface, which were chosen from 12 for a low energy and a wide gap. First the learned potential PET-MAD-S 1.6 quenched them from the melt at about 100 K/ps, with springs to keep hot anions from pairing. r²SCAN then aged each by keeping whichever of over 100 local disturbances lowered it, and r²SCAN+rVV10 relaxed it to zero stress. Plain r²SCAN then relaxed its atoms once more. Each site is a random Al atom of a cell. The film only relaxes about the defect, and isn't melted or annealed with it, so an impurity that was there during growth may be bonded otherwise. Our plane-wave PAW DFT code relaxed each charge at fixed volume and spin, first in r²SCAN (500 eV) from distorted starts and from the neighbouring charges' structures, and then in HSE06 (450 eV) from the best of those, and at some sites also from the bond that two holes make in the cell with nothing added, at the k-point (¼, ¼, ¼), with Γ too for the band edges. Spin–orbit coupling and zero-point motion are left out. Charged cells have Kumagai and Oba's correction, and vertical levels that of Gake et al., both in our own code, with the film's dielectric constants from perturbation theory in r²SCAN, at Γ in one to three of its cells. A carrier that is trapped away from the defect gets a point charge of its own, even in a neutral cell. Where such a neutral has one pair and no spin, the defect's point charge is shifted by the dipole of the ions' moves. With a distant carrier the correction is rough, and can be off by more than the error stated below.", "known_error": "In our tests, mostly on vacancies, H and main-group guests in oxides and nitrides, a site's thermodynamic level in HSE06 moved by 0.05 eV in VASP at the same structures (root mean square), by 0.2 in a cell four times as large, and by 0.2 with 60% more starts, which moved a mean of six sites by 0.1. Most hardly moved, and a few by 1 eV or more. Those starts moved HSE06's vertical levels by 0.4 eV, and formation energies in both HSE06 and r²SCAN by 0.2, apart from two sites in Si₃N₄. Where we compared them, HSE06's gaps of such cells lay from about 1.5 eV under measured ones (SiO₂ and AlN) to about 1 over (Nb₂O₅), so whether a level near an edge is in a real film's gap isn't settled.", "check_against_measurements": "We found no measured level of an identified defect in an amorphous nitride. In HSE06, eleven vertical levels in amorphous oxides were 0.9 eV from measured absorption, photoemission and detrapping energies (root mean square), which misses our bar of 0.6, though an absorption also has the attraction that these leave out. The error in a change was 1.2 eV, against 2.1 for predicting none. HSE06's thermodynamic levels in two silicate glasses failed against redox potentials in melts: under 80% of pairs were in order, and changes were worse than predicting none. A melt compensates each charge and these cells don't, and the errors follow the defect's charge, by about 1 eV for each unit.", "definitions": "A level is the Fermi level at which two relaxed charges are equal in energy, whatever barrier lies between them. A vertical level keeps the atoms of its first charge, and has no attraction between electron and hole. Each method's edges are its own highest filled and lowest empty levels of the same cell with nothing added. They can be tail states, and they and the film's own traps can lie on the miscoordinated atoms that a fast quench leaves. U is the level at which a charge gains an electron less that at which it loses one. It is given only at sites where every carrier is on or beside the defect, and the spin on the Te changes in both steps with no bond between anions made or broken, so its mean needn't be the difference of the mean levels. A carrier counts as spread if under about half of it lies in a sphere of 15 atoms' volume. So small a cell can't hold a shallow, hydrogen-like state. A state with no unpaired electron is spin-restricted. Each method has its own state of each charge, which is the lowest that it found before any correction, except that one with a spread carrier has to be 0.7 eV lower to count, and one with a carrier trapped elsewhere 0.5 eV. Charges that weren't tried can be lower, as the film itself can trap further carriers. A bond is any contact within 0.45 Å of the covalent radii's sum that no third atom bridges at over 80°. But two cations, or two anions, that have two N or O neighbours in common count as bonded only if they share a filled orbital near the gap. Formation energies have the Fermi level at the method's own valence edge, and exchange atoms with trigonal Te and fcc Al. They leave out what the glass itself gained, where undoing the defect shows a gain. If the Te held all the change, its formal valence would be the charge plus 3. An atom's spin or share is that in its Voronoi cell. Where a state lists contacts between the film's cations, two that have an N or O neighbour in common appear only if they share a filled orbital near the gap. A real bond can be missing from that list.", "charges_tried": ["+3", "+2", "+1", "0"], "site": "4 of 6", "place_angstrom": [9.83, 1.32, 5.18], "bonds_of_the_Al_that_was_there_in_r2scan": "N at 1.82, N at 1.86, N at 1.92, N at 1.94 Å", "the_host_cells_atoms_by_number_of_bonds_in_r2scan": {"Al": {"3": 1, "4": 46, "5": 7}, "N": {"3": 2, "4": 48, "5": 4}}, "structure_before_relaxing_made_from_the_r2scan_host": {"lattice_angstrom": [[10.64, 0.032, 0.076], [0.032, 10.43, -0.013], [0.077, -0.012, 10.576]], "positions_angstrom": {"Al1": [0.08, 3.07, 1.51], "Al2": [3.07, 3.38, 2.06], "Al3": [7.61, 7.32, 9.14], "Al4": [1.9, 0.42, 2.37], "Al5": [6.91, 9.7, 7.5], "Al6": [1.07, 4.01, 9.24], "Al7": [3.05, 5.89, 10.3], "Al8": [10.5, 1.34, 9.67], "Al9": [6.31, 9.8, 10.33], "Al10": [8.02, 2.43, 0.24], "Al11": [1.27, 5.25, 1.97], "Al12": [1.9, 6.52, 4.48], "Al13": [4.07, 3.33, 9.37], "Al14": [9.0, 4.56, 8.73], "Al15": [5.57, 10.04, 2.49], "Al16": [0.2, 6.33, 6.88], "Al17": [3.34, 9.03, 0.44], "Al18": [6.84, 1.03, 5.59], "Al19": [6.19, 1.98, 8.67], "Al20": [0.32, 9.42, 4.92], "Al21": [7.14, 7.57, 1.67], "Al22": [8.48, 9.58, 3.5], "Al23": [8.55, 4.41, 5.58], "Al24": [6.03, 8.56, 4.52], "Al25": [3.07, 5.5, 7.19], "Al26": [9.64, 6.77, 3.81], "Al27": [3.93, 2.73, 6.53], "Al28": [3.9, 0.07, 8.43], "Al29": [5.58, 2.26, 0.91], "Al30": [10.1, 0.77, 2.19], "Al31": [7.27, 4.97, 2.44], "Al32": [9.98, 9.31, 7.76], "Al33": [0.58, 8.18, 1.86], "Al34": [7.62, 2.28, 3.06], "Al35": [5.61, 3.94, 4.78], "Al36": [4.65, 7.67, 8.6], "Al37": [6.13, 4.9, 7.8], "Al38": [1.31, 8.48, 9.44], "Al39": [6.55, 5.11, 10.47], "Al40": [1.56, 1.09, 7.09], "Al41": [4.76, 6.52, 5.56], "Al42": [9.36, 9.02, 0.22], "Al43": [3.12, 8.49, 3.56], "Al44": [0.72, 3.85, 6.39], "Al45": [4.42, 5.67, 2.53], "Al46": [8.21, 7.48, 5.93], "Al47": [4.45, 10.44, 5.56], "Al48": [2.36, 1.4, 10.29], "Al49": [4.65, 2.03, 3.53], "Al50": [9.65, 6.08, 0.57], "Al51": [1.67, 2.32, 4.13], "Al52": [2.36, 8.47, 6.65], "Al53": [8.63, 2.49, 7.47], "N54": [3.01, 5.25, 1.38], "N55": [9.71, 9.47, 2.03], "N56": [10.6, 0.18, 6.51], "N57": [4.95, 9.48, 0.95], "N58": [7.79, 4.22, 7.28], "N59": [4.72, 4.62, 6.38], "N60": [1.64, 5.47, 5.97], "N61": [10.68, 4.83, 8.02], "N62": [0.83, 1.36, 0.94], "N63": [3.75, 7.24, 6.98], "N64": [3.74, 6.7, 3.94], "N65": [1.8, 8.37, 4.89], "N66": [5.96, 6.11, 1.59], "N67": [8.29, 8.37, 7.62], "N68": [3.0, 1.65, 3.05], "N69": [4.53, 3.91, 3.27], "N70": [0.29, 4.58, 0.42], "N71": [9.78, 2.97, 5.95], "N72": [6.18, 9.81, 5.86], "N73": [5.14, 1.95, 5.31], "N74": [9.07, 2.22, 1.83], "N75": [2.22, 9.07, 2.0], "N76": [7.67, 8.48, 10.61], "N77": [9.43, 6.05, 5.59], "N78": [1.22, 3.64, 2.88], "N79": [6.49, 6.97, 5.33], "N80": [6.93, 3.66, 1.12], "N81": [2.08, 2.57, 5.98], "N82": [2.85, 4.7, 8.9], "N83": [5.98, 6.44, 8.87], "N84": [4.34, 1.9, 8.16], "N85": [7.38, 3.95, 4.11], "N86": [0.79, 7.99, 7.64], "N87": [1.35, 2.11, 8.81], "N88": [9.18, 2.68, 9.31], "N89": [6.01, 1.41, 2.54], "N90": [8.37, 5.76, 9.91], "N91": [7.35, 1.2, 7.38], "N92": [10.2, 10.01, 9.45], "N93": [0.72, 6.65, 3.0], "N94": [8.64, 6.3, 2.25], "N95": [5.84, 3.79, 9.25], "N96": [2.64, 10.11, 9.72], "N97": [5.47, 9.42, 8.65], "N98": [0.48, 0.73, 3.77], "N99": [3.13, 7.59, 9.82], "N100": [10.71, 7.64, 0.24], "N101": [6.7, 1.21, 10.29], "N102": [3.04, 10.24, 6.79], "N103": [3.68, 2.52, 0.43], "N104": [9.35, 8.5, 4.69], "N105": [8.22, 0.94, 4.32], "N106": [6.93, 8.87, 2.96], "N107": [4.47, 9.58, 3.95], "Te108": [9.83, 1.32, 5.18]}}, "gap_in_hse06_ev": 3.6, "gap_in_r2scan_ev": 2.86, "levels": [{"charges": "+3/+2", "above_valence_edge_in_hse06_ev": 0.8, "below_conduction_edge_in_hse06_ev": 2.8, "above_valence_edge_in_r2scan_ev": 0.01, "notes_on_hse06": ["Here a carrier lies mainly on the film's atoms beyond the defect's first neighbours at charge +3 and +2, in a trap that the film has anyway or that the defect made."]}, {"charges": "+2/+1", "above_valence_edge_in_hse06_ev": 0.11, "below_conduction_edge_in_hse06_ev": 3.49, "above_valence_edge_in_r2scan_ev": -0.4, "notes_on_hse06": ["Here a carrier lies mainly on the film's atoms beyond the defect's first neighbours at charge +2, in a trap that the film has anyway or that the defect made."]}, {"charges": "+1/0", "above_valence_edge_in_hse06_ev": 2.92, "below_conduction_edge_in_hse06_ev": 0.69, "above_valence_edge_in_r2scan_ev": 2.26}, {"charges": "+3/+1", "above_valence_edge_in_hse06_ev": 0.46, "below_conduction_edge_in_hse06_ev": 3.14, "above_valence_edge_in_r2scan_ev": -0.2, "notes_on_hse06": ["Here a carrier lies mainly on the film's atoms beyond the defect's first neighbours at charge +3, in a trap that the film has anyway or that the defect made."]}], "vertical_levels": [{"from_charge": "+1", "to_charge": "0", "above_valence_edge_in_hse06_ev": 4.08, "below_conduction_edge_in_hse06_ev": -0.47, "notes_on_hse06": ["Here it lies within the conduction band."]}, {"from_charge": "0", "to_charge": "+1", "above_valence_edge_in_hse06_ev": 1.54, "below_conduction_edge_in_hse06_ev": 2.07}], "states_in_hse06": [{"charge": "+3", "unpaired_electrons": 0, "carriers": "some trapped elsewhere in the film", "lowest_of_the_charges_tried_at_fermi_levels": "below 0.46 eV", "formation_energy_in_r2scan_ev": 5.77, "correction_included_in_hse06_ev": 1.92, "bonds_of_the_added_Te": "N at 1.97, N at 1.98, N at 1.99, Al at 2.98 Å", "new_bonds_between_anions": ["N74–N80 at 1.59 Å"], "trapped_pairs": [{"what": "two holes, in a new bond", "mainly_on": [{"atom": "N74", "from_the_added_atom_angstrom": 2.9, "bonds": "N at 1.59, Al at 1.95, Al at 1.99, Al at 2.07, Al at 2.08 Å"}, {"atom": "N80", "from_the_added_atom_angstrom": 3.7, "bonds": "N at 1.59, Al at 1.82, Al at 1.89, Al at 1.92 Å"}]}], "other_minima": [{"uncorrected_energy_over_this_in_hse06_ev": 0.51, "unpaired_electrons": 0, "carriers": "on or beside the defect"}, {"uncorrected_energy_over_this_in_hse06_ev": 1.17, "unpaired_electrons": 2}], "unpaired_electrons_tried_in_either_method": [0, 2], "starts": {"HSE06": 3, "r²SCAN": 25}, "largest_force_ev_per_angstrom": 0.042, "relaxed_positions_of_atoms_that_moved_over_0.15_angstrom": {"Al4": [1.64, 0.47, 2.47], "Al8": [10.25, 1.32, 8.73], "Al10": [7.73, 2.49, -0.2], "Al19": [6.1, 1.91, 8.57], "Al20": [0.23, 9.66, 5.19], "Al22": [8.55, 9.66, 3.36], "Al23": [8.45, 4.67, 5.54], "Al26": [9.72, 6.93, 3.85], "Al29": [5.04, 1.32, 0.77], "Al30": [9.84, 0.68, 0.87], "Al31": [7.53, 4.97, 2.48], "Al32": [9.98, 9.28, 8.0], "Al34": [7.38, 2.29, 2.81], "Al38": [1.5, 8.27, 9.46], "Al39": [6.54, 5.29, 10.36], "Al42": [9.28, 8.85, 0.23], "Al48": [2.09, 1.33, 10.24], "Al51": [1.92, 2.39, 4.21], "Al53": [8.44, 2.61, 7.26], "N55": [9.72, 9.59, 1.91], "N56": [10.62, 0.29, 7.03], "N57": [4.86, 9.85, 0.86], "N58": [7.73, 4.35, 7.19], "N66": [6.1, 5.87, 1.58], "N74": [8.95, 2.35, 1.47], "N76": [7.58, 8.36, 10.63], "N77": [9.47, 6.2, 5.6], "N80": [7.79, 3.43, 1.36], "N88": [9.03, 2.71, 9.02], "N89": [5.89, 1.35, 2.43], "N92": [9.81, 10.26, 9.71], "N95": [5.98, 3.73, 9.37], "N98": [0.61, 0.81, 4.15], "N99": [3.23, 7.57, 9.94], "N101": [6.59, 1.12, 10.17], "N103": [3.53, 2.36, 0.37], "N104": [9.33, 8.68, 4.7], "N105": [8.11, 1.04, 4.13], "Te108": [9.76, 2.15, 4.21]}}, {"charge": "+2", "unpaired_electrons": 1, "carriers": "some trapped elsewhere in the film", "formation_energy_in_r2scan_ev": 5.77, "correction_included_in_hse06_ev": 1.02, "bonds_of_the_added_Te": "N at 1.97, N at 1.97, N at 1.99, Al at 2.92 Å", "atoms_with_most_spin": [{"atom": "N94", "spin": 0.82, "from_the_added_atom_angstrom": 4.5, "bonds": "Al at 1.93, Al at 1.99, Al at 2.01 Å"}], "other_minima": [{"uncorrected_energy_over_this_in_hse06_ev": 0.7, "unpaired_electrons": 1, "carriers": "on or beside the defect"}], "unpaired_electrons_tried_in_either_method": [1], "starts": {"HSE06": 3, "r²SCAN": 29}, "largest_force_ev_per_angstrom": 0.009, "relaxed_positions_of_atoms_that_moved_over_0.15_angstrom": {"Al1": [0.1, 2.91, 1.5], "Al4": [1.73, 0.42, 2.49], "Al8": [10.32, 1.27, 8.8], "Al10": [8.01, 2.41, 0.01], "Al20": [0.22, 9.66, 5.2], "Al21": [6.46, 7.89, 1.43], "Al22": [8.57, 9.64, 3.35], "Al23": [8.44, 4.65, 5.54], "Al26": [9.71, 6.93, 3.91], "Al30": [10.04, 0.53, 0.95], "Al32": [9.99, 9.26, 8.02], "Al34": [7.49, 2.32, 2.63], "Al38": [1.5, 8.26, 9.48], "Al42": [9.29, 8.76, 0.27], "Al50": [9.71, 5.95, 0.51], "Al51": [1.9, 2.35, 4.22], "Al53": [8.49, 2.57, 7.28], "N56": [10.63, 0.29, 7.05], "N57": [5.1, 9.18, 0.97], "N62": [0.99, 1.33, 1.08], "N74": [9.05, 1.99, 1.49], "N88": [9.09, 2.69, 9.05], "N89": [5.91, 1.39, 2.39], "N92": [9.95, 10.17, 9.75], "N94": [8.85, 6.09, 2.32], "N98": [0.61, 0.8, 4.14], "N104": [9.33, 8.67, 4.73], "N105": [8.12, 1.03, 4.12], "Te108": [9.75, 2.14, 4.2]}}, {"charge": "+1", "unpaired_electrons": 0, "carriers": "on or beside the defect", "lowest_of_the_charges_tried_at_fermi_levels": "above 0.46 eV and below 2.92 eV", "formation_energy_in_r2scan_ev": 5.37, "correction_included_in_hse06_ev": 0.32, "bonds_of_the_added_Te": "N at 1.96, N at 1.97, N at 2.00, Al at 2.92 Å", "unpaired_electrons_tried_in_either_method": [0, 2], "starts": {"HSE06": 1, "r²SCAN": 48}, "largest_force_ev_per_angstrom": 0.007, "relaxed_positions_of_atoms_that_moved_over_0.15_angstrom": {"Al4": [1.72, 0.42, 2.49], "Al8": [10.31, 1.27, 8.8], "Al10": [8.0, 2.41, 0.02], "Al20": [0.22, 9.64, 5.19], "Al21": [6.51, 7.86, 1.45], "Al22": [8.59, 9.62, 3.36], "Al23": [8.44, 4.64, 5.52], "Al30": [10.02, 0.53, 0.95], "Al32": [10.0, 9.25, 8.03], "Al34": [7.47, 2.36, 2.64], "Al38": [1.49, 8.24, 9.5], "Al42": [9.3, 8.74, 0.29], "Al50": [9.65, 5.93, 0.61], "Al51": [1.89, 2.35, 4.22], "Al53": [8.49, 2.57, 7.28], "N56": [10.64, 0.28, 7.06], "N57": [5.11, 9.17, 0.98], "N62": [0.97, 1.34, 1.08], "N74": [9.04, 2.0, 1.49], "N88": [9.08, 2.68, 9.05], "N89": [5.9, 1.4, 2.39], "N92": [9.95, 10.16, 9.75], "N94": [8.87, 6.06, 2.32], "N98": [0.6, 0.79, 4.14], "N105": [8.12, 1.02, 4.12], "Te108": [9.74, 2.13, 4.19]}}, {"charge": "0", "unpaired_electrons": 1, "carriers": "on or beside the defect", "lowest_of_the_charges_tried_at_fermi_levels": "above 2.92 eV", "formation_energy_in_r2scan_ev": 7.63, "bonds_of_the_added_Te": "N at 1.99, N at 2.01, N at 2.33, Al at 2.71, Al at 2.95 Å", "atoms_with_most_spin": [{"atom": "Te108", "spin": 0.32}, {"atom": "N98", "spin": 0.32, "from_the_added_atom_angstrom": 2.3, "bonds": "Al at 1.85, Al at 1.88, Al at 1.95, Te at 2.33 Å"}, {"atom": "N71", "spin": 0.1, "from_the_added_atom_angstrom": 2.0, "bonds": "Al at 1.89, Al at 1.92, Al at 1.97, Te at 1.99 Å"}], "other_minima": [{"uncorrected_energy_over_this_in_hse06_ev": 0.12, "unpaired_electrons": 1}], "unpaired_electrons_tried_in_either_method": [1], "starts": {"HSE06": 2, "r²SCAN": 31}, "largest_force_ev_per_angstrom": 0.023, "relaxed_positions_of_atoms_that_moved_over_0.15_angstrom": {"Al1": [0.09, 2.88, 1.52], "Al8": [10.31, 1.27, 8.79], "Al10": [8.02, 2.4, 0.02], "Al20": [0.28, 9.6, 5.11], "Al21": [6.53, 7.86, 1.45], "Al22": [8.61, 9.65, 3.35], "Al23": [8.4, 4.68, 5.55], "Al30": [10.06, 0.5, 0.95], "Al32": [10.01, 9.26, 8.0], "Al34": [7.54, 2.34, 2.67], "Al38": [1.49, 8.24, 9.49], "Al42": [9.31, 8.73, 0.27], "Al46": [8.25, 7.62, 5.92], "Al50": [9.66, 5.91, 0.62], "Al51": [1.84, 2.21, 4.19], "Al53": [8.45, 2.62, 7.29], "N55": [9.82, 9.42, 1.94], "N56": [10.63, 0.28, 7.04], "N57": [5.13, 9.17, 0.97], "N58": [7.69, 4.36, 7.23], "N62": [1.0, 1.3, 1.06], "N71": [9.65, 3.22, 5.97], "N74": [9.06, 1.95, 1.47], "N88": [9.08, 2.69, 9.05], "N89": [5.94, 1.41, 2.39], "N92": [9.97, 10.15, 9.73], "N94": [8.85, 6.08, 2.32], "N98": [0.81, 0.55, 4.03], "N105": [8.12, 1.05, 4.12], "Te108": [9.77, 2.18, 4.28]}}]}